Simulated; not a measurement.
{"formula": "V", "space_group": "Pm-3n", "property": "magnetic ground state among collinear orders", "method": {"name": "r²SCAN", "program": "dft", "known_error": "On metals of V to Ni other than oxides and halides in our tests, it told rightly whether a magnet has a net moment or is an antiferromagnet in 82 of 96, made strong magnets' net moments 14% too large on average, and gave moments to 13 of 22 that have no magnetic order. Its competing phases and elements may have used any of our builds. Put on one zero, their energies agreed within 0.13 meV per atom in nine of ten, but about one magnetic run in fifty ended in another state."}, "notes": ["The moments are spins alone, and a site's is that within a sphere whose radius is about 0.4 of its atom's shortest bond.", "A label such as V1 counts that element's sites, in the structure's order.", "Plain r²SCAN's moments in the antiferromagnetic metals that we tested were about right where the measured ones are large, but 1 to 2 μB too high where those are about 2 μB or less. Plain r²SCAN also gives moments, small or large, to many metals that have no magnetic order."], "caution": "Some of these results are doubtful; see the notes after them.", "values": {"magnetic_order": "antiferromagnetic", "kind_of_order_is_decided_in_this_method": true, "net_moment_μB_per_formula_unit": 0.0, "site_moments_μB": {"V1": [0.53, -0.53]}, "list_of_orders": [{"order": "the ground state's order (spins opposed in all of the V1–V1 pairs at 4.13 Å)", "energy_meV_per_magnetic_atom": -3.6}, {"order": "no moments", "energy_meV_per_magnetic_atom": 0}]}, "structure": {"cell": {"a": 4.764}, "sites": [["V", "2a", 0, 0, 0], ["V", "6c", 0.25, 0, 0.5]], "relaxed_in": "r²SCAN", "starting_structure": "a calculated one from the Alexandria database"}, "ground_state": {"method": "r²SCAN", "program": "dft", "energy_above_hull_meV_per_atom": 41}, "notes_on_the_results": {"notes": ["By their coarse meshes of k-points, the list's energies can be several meV off.", "The crystal lies 41 meV per atom above another structure of this formula, a measured one (COD 4302557) in space group Im-3m.", "Spins are opposed in all of the V1–V1 pairs at 4.13 Å and in none at 4.76 Å. The spins form alternating (100) layers, 2.4 Å apart. DFT often gives a metal weak moments that the real one lacks, so this one's may not be real.", "This is the lowest state found from seven collinear starts. The list's distances and energies, per magnetic atom, are from rougher runs with fewer k-points, on the structure relaxed from parallel spins. With the full k-points, and relaxed only where that promised a gain, this state lies 4.0 meV per magnetic atom below the state without moments. Relaxing this order promised next to no gain, so its structure is the one to which the parallel start relaxed. The atoms that count as magnetic here are 1/4 of the V."]}}